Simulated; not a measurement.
{"formula": "YAl3Cl12", "space_group": "P3_112", "property": "surface energy and band edges", "of": {"face": "(1 0 -1 1)", "terminations": ["half a plane of Cl, with Cl at 0.39 Å, Al at 0.91 Å, half a plane of Cl at 1.20 Å, Cl (out of AlCl) at 1.35 Å, half a plane of Cl at 1.96 Å and Al at 2.46 Å beneath it as cut", "Cl, with half a plane of Cl at 0.43 Å, Cl at 0.75 Å, Al (out of AlCl) at 0.95 Å, half a plane of Cl at 1.09 Å, Cl at 1.82 Å, half a plane of Cl at 2.27 Å and AlCl at 2.45 Å beneath it as cut"]}, "method": {"name": "r²SCAN+rVV10 on a slab", "program": "dft"}, "notes": ["The cut isn't flat, but goes round some atoms.", "The cut breaks 0.5 Al–Cl (2.15 Å) and 0.5 Y–Cl (2.87 Å) bonds per nm², for the two new faces together.", "The slab's two sides differ, so its energy and stress are their means, and any pair of numbers is in the order of the terminations.", "The slab is bare and stoichiometric. A learned potential (PET-OMat) chose its cut.", "The remaining notes are on the crystal's structure and ground state.", "The gap of a halide in r²SCAN+rVV10 is typically 25 to 35% too narrow, by our tests."], "caution": "Some of these results are doubtful; see the notes after them.", "values": {"mean_surface_energy_J_per_m2": null, "ionisation_energy_eV": null, "electron_affinity_eV": null}, "structure": {"cell": {"a": 10.339, "c": 15.325}, "sites": [["Y", "3a", 0.1692, 0.8308, "1/3"], ["Al", "3b", 0.9284, 0.0716, "5/6"], ["Al", "6c", 0.0301, 0.4428, 0.2654], ["Cl", "6c", 0.0094, 0.1754, 0.5144], ["Cl", "6c", 0.0206, 0.4781, 0.6088], ["Cl", "6c", 0.1581, 0.3391, 0.2845], ["Cl", "6c", 0.1613, 0.5035, 0.8042], ["Cl", "6c", 0.2799, 0.13, 0.3851], ["Cl", "6c", 0.5007, 0.1812, 0.8755]], "relaxed_in": "r²SCAN+rVV10", "starting_structure": "a calculated one from the Materials Project", "slab": {"atoms": 144, "thickness_A": 23.2, "surface_cell": {"a": 10.34, "b": 18.49, "gamma": 73.8}}}, "ground_state": {"method": "r²SCAN+rVV10", "program": "dft", "energy_above_hull_meV_per_atom": 39, "magnetic_order": "none"}, "notes_on_the_results": {"notes": ["As cut, the slab has an electric field inside, from a polar cut or from charge that passes between its sides, and it wasn't relaxed. Another termination of this face needn't have one. Such a field tilts a slab's levels, and makes its energy depend on its thickness. So its figures are unreliable, and none is given as a value."], "on_the_method": {"known_error": "None applies, since it gives no value."}}, "run_times": {"this_property": ["The learned potential PET-OMat, first guess at the structure, which DFT may not use (48 atoms): 16 s on 4 vCPUs (Intel Xeon).", "The learned potential PET-OMat, screening and relaxations of candidate slabs, 6 runs: from 8 s (at most 128 atoms) to 13 min (at most 200 atoms, 8 faces) on 16 vCPUs, summing to 28 min.", "r²SCAN+rVV10 single point, 13 runs: from 26 s (96 atoms, 2 k-points, cell with vacuum) to 8.4 min (144 atoms, 18 k-points, cell with vacuum) on 16 vCPUs (AMD EPYC), summing to 27 min.", "r²SCAN+rVV10 single point, 3 runs (48 atoms): from 34 s (24 k-points) to 78 s (16 k-points) on 4 vCPUs, summing to 3.0 min.", "r²SCAN+rVV10 single point, 3 runs: from 13 s (48 atoms, 10 k-points) to 2.8 min (96 atoms, 4 k-points, cell with vacuum) on 16 vCPUs, summing to 3.5 min.", "r²SCAN+rVV10 relaxation in a fixed cell, 2 runs (96 atoms, cell with vacuum): 7 s (4 k-points, 6 steps) and 11 s (2 k-points, 18 steps) on one H100 GPU.", "r²SCAN+rVV10 relaxation in a fixed cell, 4 runs (cell with vacuum): from 2.2 min (96 atoms, 2 k-points, 11 steps) to 8.0 min (144 atoms, 2 k-points, 22 steps) on 16 vCPUs (AMD EPYC), summing to 20 min.", "r²SCAN+rVV10 single point with band energies, 3 runs: from 8 s (48 atoms, 2×2×2 k-mesh, bands at 1 k-point) to 9.0 min (144 atoms, 4 k-points, bands at 14 k-points, cell with vacuum) on 16 vCPUs, summing to 13 min.", "HSE06 single point (48 atoms, 3 k-points): 32 s on 32 vCPUs (AMD EPYC).", "HSE06 single point, 2 runs (96 atoms, 2 k-points, cell with vacuum): 3.2 to 4.2 min each on 16 vCPUs (AMD EPYC).", "Together these used 27 vCPU-hours and 18 s of an H100.", "These runs were for 6 cuts of its faces together."]}}